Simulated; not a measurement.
{"formula": "CeAg2Ge2", "space_group": "I4/mmm", "property": "magnetic moments under pressure", "method": {"name": "r²SCAN, from cells of slightly less and more volume with the shape and atoms relaxed, at 0 K", "program": "dft", "known_error": "In our tests of r²SCAN on three strongly magnetic metals, the net moment's fall with pressure was within 12% of the measured one in two of them, but three times too small in YFe₂, and in 29 crystals whose d ln m/d ln V was 1 or more, another meta-GGA found no magnetic order in half, and typically differed by a factor of two in the rest."}, "notes": ["The remaining notes are on the crystal's structure and ground state.", "r²SCAN leaves the 4f electron of trivalent Ce at the Fermi level, which can make an insulator a metal. A partly filled 4f shell has several states in r²SCAN, and a calculation can end in one that is up to 0.1 eV per atom above the lowest.", "r²SCAN can give a metal moments that are too large, or that the real one lacks, and can choose the wrong order."], "caution": "Some of these results are doubtful; see the notes after them.", "structure": {"cell": {"a": 4.308, "c": 11.046}, "sites": [["Ce", "2a", 0, 0, 0], ["Ag", "4d", 0, 0.5, 0.25], ["Ge", "4e", 0, 0, 0.3897]], "relaxed_in": "r²SCAN", "starting_structure": "a measured one from the Crystallography Open Database"}, "values": {"log_moment_slope_with_log_volume": 0.59, "hydrostatic_bulk_modulus_GPa": 86.0}, "ground_state": {"method": "r²SCAN", "program": "dft", "energy_above_hull_meV_per_atom": 0, "magnetic_order": "ferromagnetic", "kind_of_order_is_decided_in_this_method": false}, "notes_on_the_results": {"notes": ["With 2% less and more volume (steps of 0.02 in ln V), and the shape and atoms relaxed, in the same magnetic order, the pressure changes by +1.81 and −1.63 GPa, which is a bulk modulus of 86.0 GPa. Each 1% of volume changes a by 0.36% and c by 0.28%.", "The integral of the spin density's size, which is 0.21 μB per atom, changes by −1.19% when squeezed and by +1.16% when stretched, so d ln m/d ln V is 0.59. The net moment changes by −0.013 and +0.014 μB per formula unit.", "Its elastic constants didn't settle whether the structure is mechanically stable, and these results are for it with its symmetry kept.", "The remaining notes are on the crystal's structure and ground state.", "The magnetic order is undecided, since the lowest states are too close to rank with confidence.", "The magnetic order is in doubt, since the runs that ranked the orders may have filled the orbitals differently.", "An earlier run with moments ended about 35 meV per atom below the ground state that is given, in a state of the electrons that the final runs didn't find again. So the crystal's energy is probably too high by about that, and the differences between its magnetic orders are in doubt."]}, "run_times": {"this_property": ["r²SCAN relaxation in a fixed cell, 7 runs (5 atoms, 864 k-points, spin-polarised): from 49 s to 1.7 min (both of those: 1 step) on 16 vCPUs (AMD EPYC), summing to 7.9 min."]}}